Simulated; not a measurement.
{"formula": "ScW2Mn9", "space_group": "C2", "property": "altermagnetism and spin splitting", "method": {"name": "r²SCAN", "program": "dft", "known_error": "Its classing of a given order agreed with a second analysis for all 137 antiferromagnets in our tests, so it is as sure as the calculated order and structure."}, "notes": ["The values leave out spin–orbit coupling.", "The remaining notes are on the crystal's structure and ground state.", "A non-collinear magnetic order, of which none was calculated, may be lower.", "r²SCAN can give a metal moments that are too large, or that the real one lacks, and can choose the wrong order.", "r²SCAN's large moments on Mn made several metals' volumes over 5% too large in our tests."], "values": {"is_altermagnet": false, "largest_spin_moment_within_a_sphere_μB": 3.31}, "structure": {"cell": {"a": 8.603, "b": 4.955, "c": 8.607, "beta": 109.34}, "sites": [["Sc", "2a", 0, 0, 0], ["W", "4c", 0.1482, 0.977, 0.4417], ["Mn", "2b", 0, 0.4928, 0.5], ["Mn", "4c", 0.0858, 0.4588, 0.2567], ["Mn", "4c", 0.1635, 0.2161, 0.7394], ["Mn", "4c", 0.1657, 0.5165, 0.9968], ["Mn", "4c", 0.1684, 0.73, 0.7359]], "relaxed_in": "r²SCAN", "starting_structure": "a calculated one from the Alexandria database"}, "ground_state": {"method": "r²SCAN", "program": "dft", "energy_above_hull_meV_per_atom": 161, "magnetic_order": "antiferromagnetic"}, "notes_on_the_results": {"notes": ["In the calculated order, spins are opposed in all of the Mn1–Mn5 pairs at 2.38 Å and in all of the Mn2–Mn5 pairs at 2.38 Å. An element's sites are numbered as they come in the structure. The real crystal's pattern can be another.", "It isn't an altermagnet, since a translation takes one spin's atoms to the other's, which makes the two spins' bands the same at every k-point. None of the orders that were searched is one.", "The remaining notes are on the crystal's structure and ground state.", "The crystal's relaxation began in space group R-3m with 12 atoms in the primitive cell, and didn't keep that symmetry."]}}